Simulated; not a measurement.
{"formula": "C2H10AlN", "space_group": "P2_1/c", "property": "refractive index and optical absorption", "method": {"name": "r²SCAN+rVV10 by independent particles, moved to HSE06's gap, without excitons, local fields, phonons or spin–orbit coupling", "program": "dft", "known_error": "In our tests on three crystals of molecules or rare-gas atoms the refractive index was 6 to 9% too high, partly because their relaxed cells are denser than the measured ones."}, "notes": ["The onsets rest on HSE06's gap, which is too narrow in such crystals, and leave out excitons, which lower a real edge and so take back much of that error, or reverse it. In our two tests, that gap lay 0.3 and 0.4 eV above the measured edge of absorption.", "The remaining notes are on the crystal's structure and ground state.", "In a crystal of molecules, the gap in r²SCAN+rVV10 was typically 35 to 45% narrower than by G₀W₀ in our tests."], "structure": {"cell": {"a": 8.412, "b": 5.659, "c": 10.906, "beta": 104.49}, "sites": [["N", "4e", 0.2287, 0.1789, 0.3276], ["H", "4e", -0.0004, 0.187, 0.4571], ["H", "4e", 0.0608, 0.7276, 0.8362], ["H", "4e", 0.1281, 0.2545, 0.2667], ["H", "4e", 0.2674, 0.0376, 0.9566], ["H", "4e", 0.2342, 0.5882, 0.694], ["H", "4e", 0.2907, 0.5656, 0.0534], ["H", "4e", 0.3671, 0.0063, 0.8319], ["H", "4e", 0.3622, 0.1599, 0.1867], ["H", "4e", 0.4443, 0.2112, 0.9566], ["H", "4e", 0.4208, 0.5467, 0.8125], ["Al", "4e", 0.1273, 0.5274, 0.9412], ["C", "4e", 0.3332, 0.3683, 0.3974], ["C", "4e", 0.3165, 0.0426, 0.2499]], "relaxed_in": "r²SCAN+rVV10", "starting_structure": "a measured one from the Crystallography Open Database"}, "values": {"refractive_index_at_long_wavelengths": 1.58, "electronic_permittivity": 2.49, "refractive_index_at_589_nm": 1.6, "refractive_index_at_589_nm_by_polarisation": {"along b": 1.58, "nearly perpendicular to the ab plane": 1.6, "at 6° from a": 1.62}, "birefringence_at_long_wavelengths": 0.035, "birefringence_at_589_nm": 0.038, "abbe_number": 44, "onset_of_direct_absorption_at_1_per_μm_eV": 6.59, "onset_above_band_gap_eV": 0.25, "onset_of_direct_absorption_at_10_per_μm_eV": 7.17, "direct_absorption_at_589_nm_per_μm": 0, "efficiency_of_an_ideal_solar_cell_0.5_μm_thick_by_direct_absorption_percent": 0.0}, "ground_state": {"method": "r²SCAN+rVV10", "program": "dft", "energy_above_hull_meV_per_atom": 267, "magnetic_order": "none"}, "notes_on_the_results": {"notes": ["Every transition is moved up by 0.88 eV, which makes the least direct gap 6.33 eV, as in HSE06. That is also its band gap.", "The transition across r²SCAN+rVV10's least direct gap, at Γ, is weak: its Kane energy 2|p|²/m is 0.04 eV, as a mean over polarisations. The first transition at that point whose mean Kane energy is 1 eV or more lies 1.13 eV higher.", "Some polarisation reaches 1 per μm at 6.54 eV, and at 6.79 eV all of them do, a spread of 0.24 eV. The first polarisation lies at 15° from c and the last at 32° from a, 88° apart.", "Up to 13 eV, the mean ε₂, smoothed by 0.1 eV, has peaks of 4.0 at 7.8 eV, 3.3 at 8.4 eV and 2.3 at 10.8 eV.", "The remaining notes are on the crystal's structure and ground state.", "Its volume ends 8% smaller and its cell's b ends 6% shorter than in the measured structure from which it began. The calculation leaves out thermal and zero-point expansion."]}, "run_times": {"this_property": ["HSE06 single point with band energies (56 atoms, 12 k-points, bands at 7 k-points): 23 s on 16 vCPUs (AMD EPYC).", "r²SCAN+rVV10 single point with independent-particle optics (56 atoms, 36 k-points, 18-point k-mesh for the optics, 180 bands, k·p interpolation between the k-points): 28 s on 16 vCPUs (AMD EPYC).", "r²SCAN+rVV10 single point with independent-particle optics (56 atoms, 36 k-points, 1 k-point for the optics, 88 empty bands): 17 s on 16 vCPUs (AMD EPYC).", "Together these used 18 vCPU-minutes."]}}